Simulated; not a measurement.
{"formula": "TlMgRuF6", "space_group": "Cm", "property": "magnetic ground state among collinear orders", "method": {"name": "r²SCAN", "program": "dft", "known_error": "On insulators without a U in our tests, it told rightly whether a magnet has a net moment or is an antiferromagnet in 124 of 135, missed measured ordered moments by 0.4 μB on average, and gave an order to 9 of 22 that really have none. Its competing phases and elements may have used any of our builds. Put on one zero, their energies agreed within 0.13 meV per atom in nine of ten, but about one magnetic run in fifty ended in another state."}, "notes": ["The moments are spins alone, and a site's is that within a sphere whose radius is about 0.4 of its atom's shortest bond. That holds only a third to three quarters of a 4d or 5d ion's spin.", "A label such as Ru2 counts that element's sites, in the structure's order.", "The values with spin–orbit coupling rest on a further run, with no atom moved and the spins started along c. All the others leave it out.", "The magnetic orders were compared without spin–orbit coupling, which is strong on Ru, and can change which is lowest."], "caution": "Some of these results are doubtful; see the notes after them.", "structure": {"cell": {"a": 12.689, "b": 7.314, "c": 7.341, "beta": 124.93}, "sites": [["Tl", "2a", 0, 0, 0], ["Tl", "2a", 0.1469, 0, 0.6513], ["Mg", "4b", 0.3222, 0.25, 0.4031], ["Ru", "2a", 0.5723, 0, 0.4066], ["Ru", "2a", 0.5719, 0, 0.9062], ["F", "2a", 0.2604, 0, 0.3618], ["F", "2a", 0.4926, 0, 0.0727], ["F", "2a", 0.6516, 0, 0.74], ["F", "2a", 0.884, 0, 0.4626], ["F", "4b", 0.1862, 0.2909, 0.087], ["F", "4b", 0.1989, 0.3047, 0.4838], ["F", "4b", 0.4496, 0.1981, 0.3347], ["F", "4b", 0.4547, 0.2066, 0.7239]], "relaxed_in": "r²SCAN", "starting_structure": "a calculated one from the Alexandria database"}, "values": {"magnetic_order": "antiferromagnetic", "kind_of_order_is_decided_in_this_method": false, "net_moment_μB_per_formula_unit": 0.0, "site_moments_μB": {"Ru2": [0.63, -0.63], "Ru1": [0.65, -0.65], "F2": [0.03, -0.03], "F3": [0.04, -0.04], "F7": [0.03, -0.03]}, "with_spin_orbit": {"sizes_of_spin_moments_μB": {"Ru": 0.63}}, "without_it_on_the_same_k_points": {"sizes_of_spin_moments_μB": {"Ru": 0.64}}, "list_of_orders": [{"order": "the ground state's order (spins opposed in half of the Ru–Ru pairs at 3.63 Å, half at 6.39 Å, all at 7.26 Å, none at 7.30 Å and half at 7.34 Å)", "energy_meV_per_magnetic_atom": -40}, {"order": "spins opposed in none of the Ru–Ru pairs at 3.63 Å, half at 6.39 Å, none at 7.26 Å, all at 7.30 Å and half at 7.34 Å", "energy_meV_per_magnetic_atom": -40}, {"order": "spins opposed in half of the Ru–Ru pairs at 3.63 Å, half at 6.39 Å, all at 7.26 Å, all at 7.30 Å and half at 7.34 Å", "energy_meV_per_magnetic_atom": -40}, {"order": "spins opposed in all of the Ru–Ru pairs at 3.63 Å, half at 6.39 Å, none at 7.26 Å, all at 7.30 Å and half at 7.34 Å", "energy_meV_per_magnetic_atom": -20}, {"order": "parallel spins", "energy_meV_per_magnetic_atom": 0}]}, "ground_state": {"method": "r²SCAN", "program": "dft", "energy_above_hull_meV_per_atom": 41}, "notes_on_the_results": {"notes": ["By their coarse meshes of k-points, the list's energies can be several meV off.", "The crystal's relaxation began in space group Imma with 18 atoms in the primitive cell, and didn't keep that symmetry.", "The magnetic order is undecided, since a start with parallel spins from this structure ends lower. The values are for the lowest order that the search found. Spins are opposed in half of the Ru1–Ru2 pairs at 3.67 Å.", "This is the lowest state, but for one that is told of below, found from nine collinear starts. The list's distances and energies, per Ru, are from rougher runs with fewer k-points, on the structure to which parallel spins first relaxed. With the two compared states relaxed and with the full k-points, this state lies 27 meV per Ru below parallel spins. The list leaves out further states, from −20 up.", "A start with parallel spins that is relaxed from this order's structure ends 1.1 meV per Ru below it, whether or not its spins stayed parallel, which leaves the order in doubt. So the larger difference holds a change of structure, and isn't only a coupling of the spins.", "Without a U, the gap in r²SCAN of a compound with moments on an open d shell can be several times too narrow."]}}